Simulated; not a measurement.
{"formula": "TiOCl", "space_group": "Pmmn", "property": "the elastic constants, and the bulk, shear and Young's moduli, in a hybrid", "method": {"name": "small strains in a hybrid, starting from the crystal as relaxed in HSEsol", "program": "dft", "run_in": "HSEsol", "as_run": ["The DFT code strained the relaxed crystal in HSEsol. Its stresses aren't corrected for its coarse k-mesh, since we make no such correction for a magnetic insulator."], "by_quantity": ["bulk modulus: HSEsol, Hill's mean"], "in_general": "The crystal is strained slightly along each independent direction, in the hybrid that relaxed it and its own magnetic order. Each cell's atoms are relaxed on a coarse k-mesh, and r²SCAN's change of stress on a fine one corrects for that, except in a magnetic or correlated insulator, or where a strain nearly closes r²SCAN's gap. The moduli are Hill's means at 0 K. The DFT code relaxes the crystal and each strained cell's atoms, and gives the stresses. Our own scripts combine them and fit the constants."}, "notes": ["The DFT code strained the relaxed crystal in HSEsol. Its stresses aren't corrected for its coarse k-mesh, since we make no such correction for a magnetic insulator."], "caution": "Some of these results are doubtful; see the notes after them.", "values": {"bulk_modulus_in_GPa": 22, "shear_modulus_in_GPa": 16, "Young's_modulus_in_GPa": 40}, "structure": {"origin_choice": 2, "cell": {"a": 3.355, "b": 3.751, "c": 8.5}, "sites": [["Ti", "2a", 0.25, 0.25, 0.1111], ["O", "2b", 0.25, 0.75, 0.051], ["Cl", "2b", 0.25, 0.75, 0.689]], "relaxed_in": "HSEsol", "starting_structure": "a measured one from the Crystallography Open Database"}, "notes_on_the_results": {"notes": ["Elastic constants in GPa (atoms relaxed under strains of about 1%, x along a and y in the plane of a and b, averaged over magnetic domains): C₁₁ = 89.7, C₁₂ = 24.5, C₁₃ = 2.3, C₂₂ = 209, C₂₃ = 1.3, C₃₃ = 4.1, C₄₄ = 1.8, C₅₅ = 2.2, C₆₆ = 51.4.", "A polycrystal, by Hill's mean: bulk modulus 21.9 GPa, shear modulus 16.5 GPa, Young's modulus 39.5 GPa, Poisson's ratio 0.20. The crystal is so anisotropic that the mean is only a rough guide, since Reuss's and Voigt's bounds put the bulk modulus between 4.0 and 39.9 GPa and the shear modulus between 3.6 and 29.4 GPa."]}, "run_times": {"this_calculation": ["HSEsol relaxation in a fixed cell for the elastic constants, 9 runs (12 atoms, 36 k-points, spin-polarised): from 99 s (1 step) to 16 min (7 steps) on 16 vCPUs, summing to 65 min."]}}